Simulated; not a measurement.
{"formula": "Mn2RhS6", "space_group": "C2/m", "property": "orbital make-up of the electronic states", "method": {"name": "r²SCAN+rVV10, with Löwdin's projections of the states", "program": "our DFT code", "known_error": "In our tests on 61 crystals, our DFT code and VASP agreed within 0.05 eV on a centre and 1 point on a share nine times in ten, but another choice of orbitals often changes a share by 10 to 60% of itself, and typically moves a centre by 0.1 eV, or by 0.3 for an early metal's d and 0.7 for a metal's p."}, "notes": ["Our DFT code projects the states on free atoms' orbitals, made orthogonal by Löwdin's method, and our own script averages over energy, so counts and shares are approximate.", "A shell's centre is the mean energy of the middle 80% of its filled states, over all its element's atoms, and its marks are the means around their 10% and 90% points. Its count includes its share of the bonds, so a formally empty shell has one too.", "Energies are from the Fermi level, and states are counted down to −12 eV, or −17 for S 3p. A shell may have gaps between its marks, so its centre is a mean and needn't be a level. Weight in a distant band can pull a mark far out, and the centre too.", "Densities of states are of both spins, and are converged to about 5%, except beside narrow peaks and in dips. Those at the Fermi level are averaged over about 0.1 eV, so beside a steep edge they take in its tail.", "The rest of the states lies in shells that aren't named, such as most elements' outer s, or in no orbital, as between the atoms. Most metals' empty p shells aren't projected on, so their neighbours' counts and shares take in part of that weight.", "The remaining notes are on the crystal's structure and ground state.", "Without a U, r²SCAN+rVV10 can turn an insulating sulfide or selenide with moments into a metal, as r²SCAN did GaV₄S₈ in our tests, though most such metals had no gap in HSE06 either.", "r²SCAN+rVV10 can give a metal moments that are too large, or that the real one lacks, and can choose the wrong order."], "values": {"filled_shells": {"Mn 3d": {"electrons_per_atom": 5.3, "centre_eV": -3.43, "lower_mark_eV": -5.1, "upper_mark_eV": -1.7}, "Rh 4d": {"electrons_per_atom": 7.7, "centre_eV": -2.77, "lower_mark_eV": -5.2, "upper_mark_eV": -0.5}, "S 3p": {"electrons_per_atom": 4.5, "centre_eV": -3.16, "lower_mark_eV": -5.4, "upper_mark_eV": -0.8}}, "states_at_the_fermi_level_per_eV_per_atom": 0.4, "mean_states_per_eV_per_atom_in_ranges_from_the_fermi_level": {"−1.5 to 0 eV": 0.69, "−0.3 to 0 eV": 0.49, "0 to 0.3 eV": 0.33, "0 to 1.5 eV": 0.36}, "shares_at_the_fermi_level_percent": {"S 3p": 76, "Rh 4d": 19, "Mn 3d": 3, "the rest": 2}, "states_at_the_fermi_level_per_eV_per_atom_of_its_element": {"Mn 3d": 0.063, "Rh 4d": 0.68, "S 3p": 0.46}}, "structure": {"cell": {"a": 14.795, "b": 3.394, "c": 6.707, "beta": 104.22}, "sites": [["Mn", "4i", 0.3335, 0, 0.6681], ["Rh", "2a", 0, 0, 0], ["S", "4i", 0.1652, 0, 0.0924], ["S", "4i", 0.1692, 0, 0.5733], ["S", "4i", 0.4947, 0, 0.7529]], "relaxed_in": "r²SCAN+rVV10", "starting_structure": "a calculated one from the Alexandria database"}, "ground_state": {"method": "r²SCAN+rVV10", "program": "our DFT code", "energy_above_hull_meV_per_atom": 78, "magnetic_order": "ferromagnetic"}, "notes_on_the_results": {"notes": ["Within 1.5 eV of the Fermi level the density of states, per eV and atom and averaged over about 0.1 eV, is highest (0.97) at +1.35 eV. Within 1.5 eV of the Fermi level it is lowest (0.010) at +0.55 eV."]}, "run_times": {"this_property": ["Our DFT code, r²SCAN+rVV10 single point with density of states (9 atoms, 726 k-points, 4,000-point k-mesh for the density of states, spin-polarised): 1.9 min on 16 vCPUs (AMD EPYC)."]}}